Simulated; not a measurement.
{"formula": "KHgPuSe3", "space_group": "Cmcm", "property": "Bader charges", "method": {"name": "r²SCAN+rVV10, with Bader's analysis of the density", "program": "our DFT code", "known_error": "In our tests on over 100 crystals, our DFT code's and VASP's mean charges of an element differed by 0.01 e in the median, and by about 0.3 e at most, in perchlorates, where our DFT code's match a calculation with all the electrons."}, "notes": ["A Bader charge is not an oxidation state: in a salt it's usually smaller, and in an alloy it also counts how the atoms share the space.", "Our own script averages the atoms' charges, and gives any maximum of the density on a bond between two like atoms of a non-metal or metalloid to those atoms.", "The values leave out spin–orbit coupling.", "The remaining notes are on the crystal's structure and ground state.", "A partly filled 5f shell has several states in r²SCAN, and a calculation can end in one that is up to 0.1 eV per atom above the lowest, with another gap and another ranking of the magnetic orders.", "r²SCAN puts the filled 5f levels of plutonium too high and the empty ones too low, so the real gap may be much wider than r²SCAN's.", "r²SCAN+rVV10 can choose the wrong magnetic order, or give one to a crystal that really has none."], "caution": "The crystal's structure or ground state is in some doubt; see the notes after the results.", "values": {"mean_charges_e": {"K": 0.83, "Hg": 0.21, "Pu": 1.72, "Se": -0.92}, "mean_basin_volumes_Å3": {"K": 21.9, "Hg": 24.1, "Pu": 21.3, "Se": 35.2}}, "structure": {"cell": {"a": 4.28, "b": 14.496, "c": 11.145}, "sites": [["K", "4c", 0, 0.2518, 0.25], ["Hg", "4c", 0, 0.5439, 0.25], ["Pu", "4a", 0, 0, 0], ["Se", "4c", 0, 0.9255, 0.25], ["Se", "8f", 0, 0.3653, 0.5494]], "relaxed_in": "r²SCAN+rVV10", "starting_structure": "a calculated one from the Alexandria database"}, "ground_state": {"method": "r²SCAN+rVV10", "program": "our DFT code", "energy_above_hull_meV_per_atom": 14, "magnetic_order": "ferromagnetic", "kind_of_order_is_decided_in_this_method": false}, "notes_on_the_results": {"notes": ["The remaining notes are on the crystal's structure and ground state.", "The ground state's moments on plutonium are the spins alone, without the orbital moments that spin–orbit coupling brings. The real moments on plutonium, and their order, may be quite different, or they may vanish.", "The magnetic order is undecided, since the lowest states are too close to rank with confidence.", "The gap depends on the order: in r²SCAN+rVV10 and on the same k-points, another state, with opposed spins and no net moment, has a gap that is 0.06 eV wider."]}, "run_times": {"this_property": ["Our DFT code, r²SCAN+rVV10 single point with Bader charges (12 atoms, 120 k-points, spin-polarised): 47 s on 16 vCPUs (Intel Xeon)."]}}